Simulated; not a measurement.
{"formula": "TlGeON", "space_group": "Pca2_1", "property": "relaxed structure and formation energy", "method": {"name": "r²SCAN+rVV10", "program": "our DFT code", "known_error": "On layered crystals in our tests, it missed measured formation enthalpies by 0.08 eV per atom and volumes by 1.9% on average. Its competing phases and elements may have used any of our builds. Put on one zero, their energies agreed within 0.13 meV per atom in nine of ten, but about one magnetic run in fifty ended in another state."}, "notes": ["The values with spin–orbit coupling rest on a further run, with no atom moved. All the others leave it out. In our tests on six compounds, our DFT code and VASP differed by 0.01 eV per atom on average in the coupling's effect on the formation energy.", "The hull is built from a list of measured and predicted phases of these elements, in the same method. Most of those were relaxed by a learned potential and then loosely by DFT, which in a few left the potential's cell as it was.", "Without spin–orbit coupling, which lowers free atoms of Tl, Pb, Bi and Po, the cohesive energy is too high.", "Our list of phases has no other structure of this formula, so none was compared.", "The gap in r²SCAN+rVV10 is typically 20 to 30% too narrow, by our tests.", "With spin–orbit coupling a gap in r²SCAN+rVV10 is usually too narrow, so it needn't be nearer the real one than the gap without."], "values": {"formation_energy_eV_per_atom": -0.771, "energy_above_hull_meV_per_atom": 12, "cohesive_energy_eV_per_atom": 4.29, "band_gap_eV": 2.96, "gap_is_direct": false, "least_direct_gap_eV": 3.07, "density_g_per_cm3": 7.84, "volume_Å3_per_atom": 16.25, "magnetic_order": "none", "formation_energy_with_spin_orbit_eV_per_atom": -0.732, "band_gap_with_spin_orbit_eV": 2.8, "least_direct_gap_with_spin_orbit_eV": 2.91, "dimensions_of_bonding": 2, "is_polar": true, "nearest_neighbours_Å": {"Ge–O": 1.73, "Ge–N": 1.85, "Tl–O": 2.54}, "neighbours": {"Tl": "3 O (1 at 2.54, 1 at 2.62 and 1 at 2.86 Å) and 1 N at 2.90 Å [TlO₃N, all to one side, with angles of 61 to 139°; 1 more O at 3.17 Å]", "Ge": "1 O at 1.73 Å and 3 N (1 at 1.85 and 2 at 1.86 Å) [GeON₃ tetrahedron, angles 106 to 115°]", "O": "1 Ge at 1.73 Å and 3 Tl (1 at 2.54, 1 at 2.62 and 1 at 2.86 Å)", "N": "3 Ge (1 at 1.85 and 2 at 1.86 Å) and 1 Tl at 2.90 Å"}, "shortest_distances_of_other_pairs_Å": {"Ge–Ge": 3.11, "Tl–Ge": 3.51, "Tl–Tl": 3.53}, "lowest_mixture_of_other_formulas": [{"formula": "GeO2", "space_group": "P4_2/mnm", "share_of_atoms": 0.375, "formation_energy_eV_per_atom": -1.903, "structure_is_from": "the Materials Project"}, {"formula": "Ge3N4", "space_group": "P6_3/m", "share_of_atoms": 0.292, "formation_energy_eV_per_atom": -0.226, "structure_is_from": "the Materials Project"}, {"formula": "Tl", "share_of_atoms": 0.25}, {"formula": "N2", "space_group": "P4_2/mnm", "share_of_atoms": 0.083, "formation_energy_eV_per_atom": -0.047, "structure_is_from": "the Materials Project"}], "energy_above_that_mixture_meV_per_atom": 12}, "structure": {"cell": {"a": 5.457, "b": 9.41, "c": 5.064}, "sites": [["Tl", "4a", 0.025, 0.1455, 0], ["Ge", "4a", 0.0775, 0.5851, 0.0348], ["O", "4a", 0.0283, 0.2456, 0.4665], ["N", "4a", 0.1099, 0.5616, 0.3974]], "relaxed_in": "r²SCAN+rVV10", "before_relaxation": {"source": "a calculated one from the Open Quantum Materials Database", "space_group": "Pca2_1", "cell": {"a": 5.637, "b": 8.785, "c": 5.173}, "sites": [["Tl", "4a", 0.0286, 0.1327, 0], ["Ge", "4a", 0.0862, 0.5887, 0.0365], ["O", "4a", 0.0008, 0.2247, 0.4749], ["N", "4a", 0.1126, 0.5582, 0.3939]]}}, "notes_on_the_results": {"notes": ["DFT reaches this structure both by itself and after a learned potential has taken the relaxation's first steps. No distortion of lower symmetry was looked for, except any that an order of spins or orbitals brings, so the crystal may be unstable against one.", "Through its 3 O and 1 N, Tl shares edges with 2 Tl and 1 Ge, and corners with 2 Tl (Tl–O–Tl 139°) and 4 Ge. Through its 1 O and 3 N, Ge shares an edge with 1 Tl, and corners with 4 Tl and 6 Ge (Ge–N–Ge 114 to 117°).", "The strongest bonds, judged by their lengths, form layers, and the shortest contact between those is Tl–O at 3.70 Å.", "The formation energy is relative to hcp Tl, diamond Ge, O₂ molecules and N₂ molecules.", "No moments survive from a start with parallel spins.", "The band gap is indirect, from a point near k = (0, 0, 0.4) to a point near k = (0.42, 0.5, 0.42). The least direct gap lies at a point near k = (0.38, 0.5, 0.4). Here k is in the reciprocal axes of the conventional cell."]}, "run_times": {"relaxation_and_ground_state": ["The learned potential PET-MAD, first guess at the structure, which DFT may not use (16 atoms): 11 s on 4 vCPUs (Intel Xeon).", "Our DFT code, r²SCAN+rVV10 single point, 3 runs (16 atoms): from 14 s (24 k-points) to 29 s (36 k-points, spin-polarised) on 4 vCPUs (Intel Xeon), summing to 71 s.", "Our DFT code, r²SCAN+rVV10 relaxation, 2 runs (16 atoms): 6 s (150 k-points, 2 steps) and 16 s (36 k-points, 8 steps) on 16 vCPUs.", "Our DFT code, r²SCAN+rVV10 relaxation, 2 runs (16 atoms, 24 k-points): 24 s (5 steps) and 25 s (6 steps) on 4 vCPUs (Intel Xeon).", "Our DFT code, r²SCAN+rVV10 single point with band energies, 3 runs (16 atoms, 36 k-points): from 13 s (bands at 49 k-points) to 16 s (bands at 71 k-points) on 16 vCPUs (Intel Xeon), summing to 43 s.", "Our DFT code, r²SCAN+rVV10 single point with band energies (16 atoms, 36 k-points, bands at 10 k-points): 25 s on 4 vCPUs (Intel Xeon).", "Our DFT code, r²SCAN+rVV10+SOC single point with band energies, 2 runs (16 atoms, 24 k-points): 14 s (with a search for the band edges over many further k-points) and 23 s (bands at 16 k-points) on 16 vCPUs.", "Together these used 38 vCPU-minutes."]}}